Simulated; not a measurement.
{"formula": "Ba2Ir2Ga5", "space_group": "P4/mmm", "property": "optical response and colour of a metal", "method": {"name": "r²SCAN", "program": "dft", "known_error": "In our tests on 21 metals, its reflectance near 633 nm missed the measured one by 4 percentage points in the median, but by 19 to 28 in copper, TiN and AuAl₂, and in an earlier test by 38 in VN."}, "notes": ["The spectrum is that of independent particles, without local fields or spin–orbit coupling. The free electrons' damping isn't calculated, but taken as 0.1 eV. The transitions between bands are smeared by 0.1 eV, and their lifetimes, which would smooth peaks and dips, are left out.", "A reflectance is a flat surface's at normal incidence, and the colour is that of its mirror reflection in daylight. They and ε are means over polarisations. The film is free-standing and has that mean ε, and the sunlight is AM1.5G. The sphere is far smaller than the wavelength, and a value for a range is a mean over photon energy.", "The lowest plasmon is taken as the first energy at which ε₁ rises through zero with an ε₂ under 2, or under 5 if that zero is sharp. The strongest peak of energy loss can lie far higher."], "values": {"unscreened_plasma_energy_of_free_electrons_eV": 2.71, "least_unscreened_plasma_energy_over_polarisations_eV": 1.64, "polarisation_of_plasmon_and_onset": "across c", "lowest_plasmon_eV": 0.83, "interband_onset_eV": null, "width_of_clear_window_above_plasmon_eV": 0.0, "reflectance_percent": {"450 nm": 42, "550 nm": 39, "633 nm": 38, "650 nm": 37}, "permittivity_at_633_nm": {"ε1": 9.5, "ε2": 11}, "interband_ε2": {"0.5 eV": 8.1, "0.75 eV": 3.5, "1 eV": 4.5, "1.25 eV": 8.1, "1.5 eV": 9.4, "2 eV": 11, "3 eV": 13, "5 eV": 7.3}, "colour_CIELAB": {"L*": 69, "a*": 0, "b*": -3, "C*": 3}, "sunlight_absorbed_by_an_opaque_piece_percent": 61, "daylight_through_a_10_nm_film_percent": 34, "width_of_hyperbolic_range_eV": 0.0, "absorption_of_a_small_sphere_in_water_um2_per_um3": {"400 to 700 nm": 12, "700 to 1350 nm": 5.0}, "mean_interband_ε2_from_800_to_2500_nm": 6.2}, "structure": {"cell": {"a": 4.749, "c": 10.38}, "sites": [["Ba", "1a", 0, 0, 0], ["Ba", "1b", 0, 0, 0.5], ["Ir", "2h", 0.5, 0.5, 0.2247], ["Ga", "1c", 0.5, 0.5, 0], ["Ga", "4i", 0, 0.5, 0.2555]], "relaxed_in": "r²SCAN", "starting_structure": "a calculated one from the Alexandria database"}, "ground_state": {"method": "r²SCAN", "program": "dft", "energy_above_hull_meV_per_atom": 56, "magnetic_order": "none"}, "notes_on_the_results": {"notes": ["The free electrons' plasma energy is 2.71 eV (3.1 across c and 1.6 along c). The plasmon is given for light polarised across c, where the crystal conducts best. With the transitions between bands, the lowest plasmon lies at 0.83 eV, where that polarisation's ε₁ rises through zero and ε₂, with the free electrons' part, is 3.9. With such a loss a zero counts only if its width is under a fifth of its energy, and this one's width is 0.16 eV, which depends on the assumed damping. By axis, the lowest plasmons are: 0.83 eV across c and none under 8 eV (a zero at 0.68 eV is too damped) along c.", "Up to 8 eV, the mean ε₂ of the transitions between bands has a local peak of 13 at 2.8 eV. For light polarised across c, the ε₂ of the transitions between bands is already over 1 at 0.3 eV, the lowest energy that is looked at, so no onset is given. It is over 1 at the plasmon, so no clear window, in which it would stay under 1, opens there.", "At 633 nm, by axis, ε is 10 + 13i across c and 8.4 + 6.3i along c. Depending on the polarisation, it reflects 41% across c and 30% along c, a contrast of 11 points.", "Between 0.5 and 5 eV, a small sphere of it in water absorbs with its most prominent peak at 0.77 eV, where its cross-section for each volume is 15 μm² per μm³ and ε is −3.2 + 4.2i for the polarisation that absorbs most. By 5 eV that cross-section has risen further, to 60. The sphere's plasmon needs ε₁ near −3.5 and a small ε₂.", "From 4.01 eV to 5.78 eV, ε₁ is negative for one polarisation and positive for another, and that is the widest of several such stretches. But to count as hyperbolic it has to be larger in size than ε₂ in both, and no such range is 0.05 eV wide. Within that stretch it comes nearest at 5.19 eV, where ε is −2.8 + 6.6i across c and 2.9 + 6.7i along c."]}, "run_times": {"this_property": ["r²SCAN single point with independent-particle optics (9 atoms, 294 k-points, 147-point k-mesh for the optics, 145 bands, k·p interpolation between the k-points): 66 s on 4 vCPUs (AMD EPYC)."]}}